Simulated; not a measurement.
{"title": "Selective deposition: a molecule's loss from a full layer of BuSH [butanethiol] on amorphous HfO₂ with 6.7 OH per nm², by H₂O [water]", "notation": "A star marks what is bound to the surface. Where an atom or a bond is called the face's, it may be the layer's.", "scope": "Only a few sorts of loss were searched, and “the by-product” is whatever leaves the layer. No other isomer of what leaves was searched.", "series": [{"series": "Selective deposition: a molecule's loss from a layer of BuSH [butanethiol] on each surface, by H₂O [water]", "what_changes": "the surface"}, {"series": "Selective deposition: a molecule's loss from a layer of each inhibitor on amorphous HfO₂ with 6.7 OH per nm², by H₂O [water]", "what_changes": "the inhibitor"}, {"series": "Selective deposition: a molecule's loss from a layer of BuSH [butanethiol] on amorphous HfO₂ with 6.7 OH per nm², by each co-reactant", "what_changes": "the co-reactant"}], "method": {"slab": "The slab was cut from a glass that the learned potential PET-MAD-S 1.6 quenched from the melt, and that r²SCAN+rVV10 relaxed to zero stress. Its lower part is held, and carries three split water molecules. That potential placed the water, and annealed the slab, and r²SCAN+rVV10 then chose among several forms. It carries a layer of C₄H₉S from BuSH, held by S–Hf bonds, in place of some of the face's OH (BuSH + OH* → C₄H₉S* + H₂O), with 4 in the cell, or 3.3 per nm². Learned potentials proposed that packing, and it's full by our own criterion. For each sort of loss up to three molecules were tried, from the half that the potential finds better held (or the nearest pairs, for a disulfide), and the easiest is given. A weaker one may go sooner, and the last ones later. For this record DFT relaxed all but the 49 held atoms of the slab's 153 (Hf₂₈C₁₆H₄₆S₄O₅₉), in a periodic cell of 11.05 by 10.82 Å at 92° (1.19 nm²) that is 32.5 Å high.", "dft": "Plane-wave PAW DFT, with a cutoff of 540 eV (around which the plane waves fade out), the Γ point alone, Gaussian smearing of 0.01 eV and a dipole correction. Each gas is one molecule in a box, at the same cutoff. Structures were converged on r²SCAN+rVV10's own forces, to 0.03 eV/Å unless a doubt says otherwise, by our optimiser, in which a learned potential only chooses the next point. Each energy is then a single point with a search for lower electronic states, magnetic ones included. The values in HSE06-D3(BJ), optB88-vdW, rev-vdW-DF2 and ωB97M-V are such single points on r²SCAN+rVV10's structures, and not those methods' own minima or saddles.", "search_for_poses": "The bound state is the lowest unreacted one that the searches for reactions met, so only places near the reacting sites were tried.", "search_for_reactions": "The sorts of reaction were chosen by rule, from the molecule's groups and the face's sites. Each was searched with the potential PET-MAD (PET-MAD-S 1.6, learned from r²SCAN without spin), with D3(BJ) added, from many docked starts at a few sites of each kind, by climbing from half-made bonds and by driving them. DFT followed the likeliest paths of the likeliest sorts, going by their tops and by how firmly their products are held. A product is its own path's, and a lower one may lie at another site. A saddle has a negative curvature in DFT, and was followed down on both sides. No barrier was searched for between the gas, the bound state and a path's own start. A lower path, or another reaction altogether, may exist.", "warnings": "The optimiser's points go through the program's interface for dynamics, which can warn of a trajectory's energy whenever the search jumps to an unrelated structure. A real change of electronic state at a given structure shows against its single point, and is then listed as a doubt.", "states": "All of these are r²SCAN+rVV10's, unless a key names another method. An atom's number is its place in the cell, and a bonded neighbour is any atom within about 1.3 times the sum of the covalent radii, which at a saddle can be a mere contact. Energies count from the surface before the step, with any arriving gas far away. An imaginary wavenumber is from DFT's curvature along a direction that the optimiser's model gave, so its size is a lower limit. A slab's gap and edges are those of the whole thin slab at its k-points, surface states and underside included, so they aren't the material's own. Where a molecule has no bound empty level, its LUMO is a state of its box. The dipole is the whole cell's, and is positive where its positive end is on top. Lists of vibrations hold the other atoms still, and so can give a smaller imaginary one. Positions are those of the molecule and the atoms that hold it, with the vacuum along +z."}, "known_errors": ["This method's transition states missed our check against measurements: r²SCAN+rVV10 put 18 of 19, mostly of small molecules on silicon and metals, lower against the gas than experiments do, and was off by 0.38 eV on average (76% of their mean size, or 3.7 decades in a rate at 250 °C), and rev-vdW-DF2 by 0.30 eV (59%). A second check judged r²SCAN+rVV10's mean errors by pass marks that we fixed beforehand. Its measurements are mostly of small molecules, and its desorptions mostly of weakly bound ones, near 200 K. The 55 free-energy barriers to desorption from metals were 22% off, mostly too high, which passes, but is no better than guessing one value for all (rev-vdW-DF2 was 30% off, mostly too low, and misses). Without Au and Ag r²SCAN+rVV10's error is 32%, which would miss. The 31 on bare oxides and graphite were 18% off, which passes (rev-vdW-DF2 was 29% off, and misses). The 20 prefactors of desorption were 1.5 decades off, mostly too high, which only just passes, but is no better than guessing one value for all. The 16 free-energy barriers to a first reaction on metals were 26% off, mostly too low, which misses (rev-vdW-DF2 was 26% off, mostly too low, and misses). The 14 free-energy barriers to a layer's decomposition on metals were 51% off, mostly too high, which misses, and is no better than guessing one value for all (rev-vdW-DF2 was 50% off, and misses). The worst was four times too high, in a perfect layer that left its fragments no free site, and 3 more layers gave no value. The 10 chances that a precursor reacts at a collision were 4.2 decades off, too high in 8, which misses, and is no better than guessing one value for all (rev-vdW-DF2 was 4.0 decades off, too high in 8, and misses). About half of those references are our estimates from the dose that saturates a face, whereas the calculation is for its best site. The 12 chances that H₂ or CH₄ reacts at a collision with a metal were 1.6 decades off, too high in 12, which passes (rev-vdW-DF2 was 1.0 decades off, too high in 10, and passes). The 43 full layers' densities were 27% off, which misses. On metals the outcome was right for 42 of 43 molecules that react on heating, and 18 of 27 that leave whole, which misses. Another 5 of its slowest cases hadn't ended. No rate was checked for a precursor of Mo, Ru or Hf, on a native oxide, or for any precursor on a layer.", "Outside the rates, energies are electronic ones, extrapolated to no smearing, with no zero-point, thermal or entropy terms and no spin–orbit coupling. They hold for this slab and coverage, and the slab's size wasn't varied for this case.", "The layer is one small, perfect patch, and its neighbours' rearranging adds noise to every energy. A molecule beside a gap, a step or an earlier loss may go much sooner. One that has made further bonds to the face or to its neighbours, which this layer leaves out, may go much later.", "These are calculated steps on ideal slabs, and no forecast of whether or where a film grows, even where the methods agree. A rule that we built on such steps called 22 of 50 published cases of selective deposition rightly (44%), where always saying “no selectivity” gets 25."], "doubts": ["This is one patch of 1.2 nm² of one glass, whose sites differ from each other and from other patches'.", "Some of these results are doubtful; see the notes after them."], "binding": {"value": {"quantity": "adsorption energy, which is negative where it binds. With its sign turned it's the barrier to desorption, if none lies in the way of adsorption", "eV": {"r²SCAN+rVV10": -0.71, "HSE06-D3(BJ)": -0.56, "optB88-vdW": -0.61, "rev-vdW-DF2": -0.55, "ωB97M-V": -0.71}, "agreement": "The slab's 5 methods with dispersion agree on the sign, and span 0.16 eV, or 23% of r²SCAN+rVV10's value."}, "held_by": "1 bond between its O and the face's Hf", "shortest_distances_Å": {"its O to the face's Hf": 2.44}, "states": {"the surface alone": {"bonded_neighbours_Å": {"Hf78": "O51 2.03, O94 2.12, O65 2.12, O77 2.15, O53 2.15, O75 2.18, O80 2.37"}, "bader_charges_e": {"Hf78": 2.71}, "gap_eV": {"r²SCAN+rVV10": 3.86, "HSE06-D3(BJ)": 4.75}, "band_edges_from_the_vacuum_eV": {"r²SCAN+rVV10": {"highest_filled": -5.7, "lowest_empty": -1.84}, "HSE06-D3(BJ)": {"highest_filled": -6.2, "lowest_empty": -1.45}}, "dipole_e_Å": 0.22}, "the free molecule": {"bonded_neighbours_Å": {"O154": "H155 0.96, H156 0.96", "H155": "O154 0.96"}, "bader_charges_e": {"O154": -1.13, "H155": 0.57}, "homo_lumo_gap_eV": {"r²SCAN+rVV10": 7.22, "HSE06-D3(BJ)": 7.97}}, "the bound molecule": {"bonded_neighbours_Å": {"Hf78": "8 O at 2.06 to 2.44", "O154": "H156 0.97, H155 0.97, Hf78 2.44", "H155": "O154 0.97"}, "bader_charges_e": {"Hf78": 2.73, "O154": -1.2, "H155": 0.61, "sum over the atoms from the gas": 0.01}, "gap_eV": {"r²SCAN+rVV10": 4.08, "HSE06-D3(BJ)": 4.96}, "dipole_e_Å": 0.44}}, "vibrations": {"method": "r²SCAN+rVV10, harmonic, with imaginary wavenumbers written as negative", "moving_atoms": "H2O", "zero_point_energy_less_the_reactants_eV": 0.1, "wavenumbers_per_cm": [3766, 3682, 1599, 580, 525, 256, 229, 191, 158]}, "positions_Å": "Hf78 12.94 3.29 15.20; O154 11.32 2.64 16.90; H155 11.79 1.90 17.32; H156 11.26 3.33 17.56"}, "reactions": [{"sort": "the group's replacement by the co-reactant", "equation": "C₄H₉S* + H₂O → BuSH + OH*", "reacting_bonds": {"where_the_path's_search_began": "at a Hf atom bonded to five O and two S, for the second molecule that was tried", "bonds_to_form": ["H155–S130", "O154–Hf74"], "bonds_to_break": ["O154–H155"], "bonds_free_to_break_or_stay": ["S130–Hf73", "S130–Hf74"]}, "outcome": "One saddle was found on the path.", "doubts": ["Some of these results are doubtful; see the notes after them."], "values": [{"quantity": "barrier, from the bound molecule to the highest saddle", "eV": {"r²SCAN+rVV10": 0.83, "HSE06-D3(BJ)": 0.87, "optB88-vdW": 0.82, "rev-vdW-DF2": 0.77, "ωB97M-V": 0.98}, "agreement": "The slab's 5 methods with dispersion span 0.21 eV, or 25% of r²SCAN+rVV10's value."}, {"quantity": "energy of the highest saddle, from the reactants apart", "eV": {"r²SCAN+rVV10": 0.12, "HSE06-D3(BJ)": 0.31, "optB88-vdW": 0.2, "rev-vdW-DF2": 0.21, "ωB97M-V": 0.27}, "agreement": "The slab's 5 methods with dispersion agree on the sign, and span 0.19 eV, or 158% of r²SCAN+rVV10's value."}, {"quantity": "reaction energy with all the products on the surface, from the reactants apart", "eV": {"r²SCAN+rVV10": -0.58, "HSE06-D3(BJ)": -0.34, "optB88-vdW": -0.56, "rev-vdW-DF2": -0.5, "ωB97M-V": -0.58}, "agreement": "The slab's 5 methods with dispersion agree on the sign, and span 0.24 eV, or 41% of r²SCAN+rVV10's value."}, {"quantity": "reaction energy with the by-product in the gas, from the reactants apart", "eV": {"r²SCAN+rVV10": 0.32, "HSE06-D3(BJ)": 0.62, "optB88-vdW": 0.45, "rev-vdW-DF2": 0.3, "ωB97M-V": 0.38}, "agreement": "The slab's 5 methods with dispersion agree on the sign, and span 0.32 eV, or 100% of r²SCAN+rVV10's value."}, {"quantity": "desorption energy of the by-product, which includes the surface's relaxation afterwards, with no barrier searched for", "eV": {"r²SCAN+rVV10": 0.9, "HSE06-D3(BJ)": 0.96, "optB88-vdW": 1.02, "rev-vdW-DF2": 0.8, "ωB97M-V": 0.97}, "agreement": "The slab's 5 methods with dispersion agree on the sign, and span 0.22 eV, or 24% of r²SCAN+rVV10's value."}], "states": [{"state": "the path's start", "is": "a minimum", "energy_eV": -0.28, "lengths_Å": {"H155–S130": 1.89, "O154–Hf74": 2.26, "O154–H155": 1.03, "S130–Hf73": 2.56, "S130–Hf74": 4.11}}, {"state": "the saddle", "is": "a saddle", "energy_eV": 0.12, "lengths_Å": {"H155–S130": 1.79, "O154–Hf74": 2.23, "O154–H155": 1.06, "S130–Hf73": 2.69, "S130–Hf74": 4.54}, "angles_deg": {"O154–H155–S130": 154, "Hf73–S130–H155": 71, "Hf74–S130–H155": 24, "H155–O154–Hf74": 126, "S130–Hf74–O154": 28}, "imaginary_wavenumber_per_cm": 82, "bonded_neighbours_Å": {"Hf73": "O63 1.97, O59 2.02, O76 2.07, O66 2.15, O67 2.54, S130 2.69", "Hf74": "O51 1.98, O58 2.06, O66 2.10, O72 2.19, O94 2.20, O154 2.23, S116 2.79", "S130": "C129 1.85, Hf73 2.69", "O154": "H156 0.97, H155 1.06, Hf74 2.23", "H155": "O154 1.06"}, "bader_charges_e": {"Hf73": 2.63, "Hf74": 2.7, "S130": -0.61, "O154": -1.29, "H155": 0.55}, "gap_eV": {"r²SCAN+rVV10": 3.93, "HSE06-D3(BJ)": 4.82}, "dipole_e_Å": 0.3}, {"state": "the path's end", "is": "a minimum", "energy_eV": -0.58, "lengths_Å": {"H155–S130": 1.35, "O154–Hf74": 2.31, "O154–H155": 2.74, "S130–Hf73": 2.9, "S130–Hf74": 4.68}, "bonded_neighbours_Å": {"Hf73": "O59 1.98, O63 2.03, O76 2.11, O154 2.13, O66 2.16, O67 2.51, S130 2.90", "Hf74": "O51 2.00, O66 2.06, O58 2.06, O72 2.22, O94 2.23, O154 2.31, S116 2.74", "S130": "H155 1.35, C129 1.83, Hf73 2.90", "O154": "H156 0.96, Hf73 2.13, Hf74 2.31", "H155": "S130 1.35"}, "bader_charges_e": {"Hf73": 2.68, "Hf74": 2.69, "S130": -0.04, "O154": -1.31, "H155": -0.02}, "gap_eV": {"r²SCAN+rVV10": 3.99, "HSE06-D3(BJ)": 4.87}, "dipole_e_Å": 0.52, "other_bonds_since_the_reactants": "Hf73–O154 formed"}, {"state": "the surface after the step", "is": "a minimum", "lengths_Å": {"O154–Hf74": 2.4}, "bonded_neighbours_Å": {"Hf73": "O59 1.95, O63 2.03, O154 2.10, O76 2.11, O66 2.18, O67 2.43", "Hf74": "O51 2.00, O66 2.05, O58 2.07, O72 2.18, O94 2.25, O154 2.40, S116 2.72", "O154": "H156 0.96, Hf73 2.10, Hf74 2.40"}, "bader_charges_e": {"Hf73": 2.68, "Hf74": 2.69, "O154": -1.31}, "gap_eV": {"r²SCAN+rVV10": 3.84, "HSE06-D3(BJ)": 4.72}, "band_edges_from_the_vacuum_eV": {"r²SCAN+rVV10": {"highest_filled": -5.65, "lowest_empty": -1.81}, "HSE06-D3(BJ)": {"highest_filled": -6.15, "lowest_empty": -1.43}}, "dipole_e_Å": 0.25, "other_bonds_since_the_reactants": "Hf73–O154 formed"}, {"state": "the leaving gas", "is": "a molecule of C₄H₁₀S", "lengths_Å": {"H155–S130": 1.34}, "bonded_neighbours_Å": {"S130": "H155 1.34, C129 1.82", "H155": "S130 1.34"}, "bader_charges_e": {"S130": 0.0, "H155": -0.06}, "homo_lumo_gap_eV": {"r²SCAN+rVV10": 5.38, "HSE06-D3(BJ)": 5.77}}], "vibrations_at_its_top": {"method": "r²SCAN+rVV10, harmonic, with imaginary wavenumbers written as negative", "moving_atoms": "C4H11OS", "zero_point_energy_less_the_reactants_eV": 0.04, "wavenumbers_per_cm": [3632, 3091, 3081, 3058, 3046, 3027, 3011, 3007, 2990, 2975, 1997, 1498, 1491, 1488, 1476, 1464, 1447, 1397, 1375, 1325, 1318, 1298, 1235, 1216, 1112, 1072, 1063, 1015, 994, 909, 900, 779, 730, 713, 695, 598, 464, 404, 339, 318, 253, 228, 218, 169, 134, 121, 109, 55, 48, 41, -64]}, "positions_Å": {"the saddle": "O51 3.76 2.80 14.51; O58 4.40 0.18 14.65; O59 6.95 -0.37 13.62; O63 8.83 1.78 14.25; O66 6.48 1.93 15.12; O67 8.20 -2.16 14.94; O72 5.34 3.61 16.81; Hf73 7.92 0.35 15.24; Hf74 4.57 1.74 15.98; O76 9.88 -0.32 15.23; O94 2.84 2.70 16.94; S116 3.29 -0.40 17.23; C126 6.92 -2.13 21.72; C127 7.42 -2.15 20.29; C128 7.84 -0.77 19.80; C129 8.44 -0.78 18.40; S130 8.67 0.94 17.76; H131 6.60 -3.12 22.04; H132 7.70 -1.79 22.41; H133 6.07 -1.45 21.83; H134 6.64 -2.54 19.63; H135 8.26 -2.84 20.19; H136 6.98 -0.10 19.82; H137 8.57 -0.32 20.49; H138 7.79 -1.35 17.73; H139 9.41 -1.28 18.38; O154 5.95 0.56 17.27; H155 6.88 0.89 17.67; H156 5.49 -0.07 17.85", "the surface after the step": "O51 3.79 2.75 14.53; O58 4.41 0.14 14.62; O59 6.97 -0.36 13.54; O63 8.82 1.79 14.32; O66 6.45 1.96 14.99; O67 8.18 -2.12 14.92; O72 5.37 3.56 16.82; Hf73 7.81 0.26 15.18; Hf74 4.67 1.68 15.98; O76 9.84 -0.29 15.37; O94 2.89 2.67 16.94; S116 3.48 -0.41 17.24; O154 6.48 0.33 16.80; H156 6.25 -0.39 17.40"}, "notes_on_the_results": {"doubts": ["The path's start lies 0.43 eV above the adsorbed complex. No path up to it was converged, so a higher saddle may lie there."]}}], "rates": {"about": "Rates are by transition-state theory, from each named method's energies on r²SCAN+rVV10's structures, with a value for each temperature. The spread is the range of the methods' logarithms. rev-vdW-DF2 and optB88-vdW are close kin, so their agreement shows little. Gases are ideal, with their translation, rigid rotation, symmetry number and spin. Calculated vibrations are r²SCAN+rVV10's harmonic ones, of the whole molecule and of the surface's light atoms that it engages. A small imaginary one counts as real, and any under 50 cm⁻¹ is raised to that. Every site is taken to cover 0.2 nm², to match the calculated one, to ignore its neighbours and to trap each molecule that strikes it while it's empty. Desorption follows from that by detailed balance. “At once” marks a constant over kT/h, about 10¹³ s⁻¹, where this theory fails and no spread is given. A reaction's rate is how fast an unreacted site is converted for good, if that were its only reaction. A layer's group that leaves as a molecule counts as lost only once it's in the gas. The rate includes the wait for a molecule, so it can't exceed the collisions, and methods that all reach that limit may still differ on the barrier. Tunnelling, other conformers and a weakly bound molecule's free gliding are left out, so the spread isn't the whole error. These are single steps on an ideal face, and not rates of growth.", "celsius": [150, 250, 350, 450], "gas_pressure_Pa": 10, "log10_collisions_with_a_site_per_second": [4.8, 4.7, 4.7, 4.7], "the_whole_molecule": {"vibrations": "calculated", "entropy_of_adsorption_J_per_mol_K_at_250_C_and_1_bar": -143, "desorption": {"log10_prefactor_per_second_at_250_C": 16.0, "arrhenius_activation_energy_eV_at_250_C": {"r²SCAN+rVV10": 0.6, "rev-vdW-DF2": 0.44, "optB88-vdW": 0.5, "HSE06-D3(BJ)": 0.45, "ωB97M-V": 0.6}, "log10_rate_constant_per_second": {"r²SCAN+rVV10": [8.9, 10.2, 11.2, 11.8], "rev-vdW-DF2": [10.8, 11.8, 12.4, 12.9], "optB88-vdW": [10.0, 11.2, 12.0, 12.5], "HSE06-D3(BJ)": [10.7, 11.7, 12.4, 12.9], "ωB97M-V": [8.9, 10.2, 11.2, 11.8], "spread": [1.9, 1.6, 1.2, 1.1]}}, "log10_share_of_sites_taken_if_it_did_not_react": {"r²SCAN+rVV10": [-4.1, -5.5, -6.5, -7.1], "rev-vdW-DF2": [-6.0, -7.0, -7.7, -8.2], "optB88-vdW": [-5.3, -6.5, -7.3, -7.8], "HSE06-D3(BJ)": [-5.9, -7.0, -7.7, -8.2], "ωB97M-V": [-4.1, -5.5, -6.5, -7.1], "spread": [1.9, 1.5, 1.2, 1.1]}}, "reactions": [{"equation": "C₄H₉S* + H₂O → BuSH + OH*", "vibrations": "calculated", "over_its_transition_state_from_the_bound_molecule": {"log10_prefactor_per_second_at_250_C": 11.7, "arrhenius_activation_energy_eV_at_250_C": {"r²SCAN+rVV10": 0.74, "rev-vdW-DF2": 0.67, "optB88-vdW": 0.73, "HSE06-D3(BJ)": 0.78, "ωB97M-V": 0.89}, "log10_rate_constant_per_second": {"r²SCAN+rVV10": [2.9, 4.6, 5.7, 6.6], "rev-vdW-DF2": [3.7, 5.2, 6.3, 7.0], "optB88-vdW": [3.1, 4.7, 5.9, 6.7], "HSE06-D3(BJ)": [2.4, 4.2, 5.4, 6.3], "ωB97M-V": [1.1, 3.1, 4.5, 5.5], "spread": [2.6, 2.1, 1.8, 1.5]}}, "log10_reverse_rate_constant_per_second": {"r²SCAN+rVV10": [3.8, 5.4, 6.5, 7.2], "rev-vdW-DF2": [3.7, 5.3, 6.4, 7.2], "optB88-vdW": [3.1, 4.8, 5.9, 6.8], "HSE06-D3(BJ)": [4.4, 5.9, 6.9, 7.6], "ωB97M-V": [2.0, 4.0, 5.3, 6.2], "spread": [2.4, 1.9, 1.6, 1.4]}, "desorption_of_its_by_product": {"log10_prefactor_per_second_at_250_C": 17.8, "arrhenius_activation_energy_eV_at_250_C": {"r²SCAN+rVV10": 0.79, "rev-vdW-DF2": 0.69, "optB88-vdW": 0.9, "HSE06-D3(BJ)": 0.85, "ωB97M-V": 0.85}, "log10_rate_constant_per_second": {"r²SCAN+rVV10": [8.4, 10.2, 11.4, 12.2], "rev-vdW-DF2": [9.5, 11.1, 12.2, 12.9], "optB88-vdW": [7.0, 9.0, 10.4, 11.4], "HSE06-D3(BJ)": [7.6, 9.6, 10.9, 11.8], "ωB97M-V": [7.6, 9.5, 10.8, 11.8], "spread": [2.5, 2.1, 1.8, 1.5]}}, "log10_chance_that_a_colliding_molecule_reacts_before_it_leaves": {"r²SCAN+rVV10": [-6.0, -5.7, -5.4, -5.2], "rev-vdW-DF2": [-7.0, -6.5, -6.2, -5.9], "optB88-vdW": [-7.0, -6.5, -6.1, -5.8], "HSE06-D3(BJ)": [-8.3, -7.5, -7.0, -6.6], "ωB97M-V": [-7.8, -7.1, -6.6, -6.3], "spread": [2.3, 1.8, 1.6, 1.4]}, "log10_rate_per_site_per_second": {"r²SCAN+rVV10": [-1.2, -0.9, -0.7, -0.6], "rev-vdW-DF2": [-2.3, -1.8, -1.5, -1.2], "optB88-vdW": [-2.2, -1.7, -1.4, -1.1], "HSE06-D3(BJ)": [-3.5, -2.8, -2.3, -1.9], "ωB97M-V": [-3.0, -2.4, -1.9, -1.6], "spread": [2.3, 1.9, 1.6, 1.3]}}]}, "notes_on_the_results": {"doubts": ["The layer is crowded, in that its weakest molecule gains 0.3 eV less than a lone one in r²SCAN+rVV10. Any one molecule's loss can relieve that, so a fast loss may only thin the layer."]}, "run_times": ["r²SCAN+rVV10 relaxation, with the learned potential PET-MAD choosing the steps, 5 runs (141 to 156 atoms): 84 to 716 s each on 16 vCPUs (AMD EPYC, Intel Xeon).", "r²SCAN+rVV10 single point, with a search for lower electronic states, 8 runs (141 to 156 atoms): 133 to 230 s each on 16 vCPUs (AMD EPYC, Intel Xeon).", "r²SCAN+rVV10 relaxation of a molecule in the DFT code, with the learned potential PET-MAD choosing the steps, 2 runs (3 to 15 atoms): 14 to 28 s each on 8 vCPUs (AMD EPYC).", "r²SCAN+rVV10 single point of a molecule in the DFT code, with a search for lower electronic states, 2 runs (3 to 15 atoms): 15 to 31 s each on 8 vCPUs (AMD EPYC).", "search for the step's paths with the learned potential PET-MAD and D3(BJ) (156 atoms): 9,010 s on 32 vCPUs (Intel Xeon).", "r²SCAN+rVV10 search for saddles and their ends in the DFT code, with the learned potential PET-MAD choosing the steps (156 atoms): 692 s on 16 vCPUs (AMD EPYC).", "anneals by molecular dynamics, and relaxations with a learned potential, and not DFT (141 atoms): 36 s on one shared H100.", "rev-vdW-DF2 single point of a molecule in the DFT code, with a search for lower electronic states, 2 runs (3 to 15 atoms): 9 to 52 s each on 8 vCPUs (AMD EPYC, Intel Xeon).", "optB88-vdW single point of a molecule in the DFT code, with a search for lower electronic states, 2 runs (3 to 15 atoms): 16 to 21 s each on 8 vCPUs (AMD EPYC).", "HSE06-D3(BJ) single point of a molecule in the DFT code, with a search for lower electronic states, 2 runs (3 to 15 atoms): 10 to 68 s each on 8 vCPUs (AMD EPYC, Intel Xeon).", "ωB97M-V single point of a molecule in the DFT code, with a search for lower electronic states, 2 runs (3 to 15 atoms): 44 to 145 s each on 8 vCPUs (AMD EPYC, Intel Xeon).", "rev-vdW-DF2 single point, with a search for lower electronic states (153 atoms): 107 s on 16 vCPUs (AMD EPYC).", "optB88-vdW single point, with a search for lower electronic states (153 atoms): 91 s on 16 vCPUs (AMD EPYC).", "HSE06-D3(BJ) single point, with a search for lower electronic states (153 atoms): 27 s on one H200.", "ωB97M-V single point, with a search for lower electronic states (153 atoms): 58 s on one H200.", "rev-vdW-DF2 single points on 4 structures in the DFT code, with a search for lower electronic states (156 atoms): 398 s on 16 vCPUs (Intel Xeon).", "optB88-vdW single points on 4 structures in the DFT code, with a search for lower electronic states (156 atoms): 696 s on 16 vCPUs (Intel Xeon).", "HSE06-D3(BJ) single points on 4 structures in the DFT code, with a search for lower electronic states (156 atoms): 2,065 s on 16 vCPUs (AMD EPYC).", "ωB97M-V single points on 4 structures in the DFT code, with a search for lower electronic states (156 atoms): 8,498 s on 16 vCPUs (AMD EPYC).", "r²SCAN+rVV10 force constants by finite differences in the DFT code, 7 runs (141 to 156 atoms): 175 to 1,646 s each on 16 vCPUs (AMD EPYC, Intel Xeon).", "r²SCAN+rVV10 force constants by finite differences in the DFT code, 2 runs (3 to 15 atoms): 57 to 801 s each on 8 vCPUs (AMD EPYC, Intel Xeon)."]}